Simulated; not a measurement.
{"formula": "BaMg(CO3)2", "space_group": "R-3c", "property": "point defect", "of": {"defect": "interstitial O"}, "method": {"name": "r²SCAN supercell at one k-point, searched from several starting structures in PBEsol, relaxed in VASP, given its energies by single points in our DFT code, corrected for its size, and set against HSE06's band edges", "program": "VASP 6.6.1 for the supercells' structures, with our DFT code for their energies, our DFT code for the band edges and the permittivity, and pydefect 0.10.1 for the correction", "known_error": "This sort of defect wasn't checked systematically, but donors' levels deeper than 0.1 eV were 0.4 eV from measured ones on average, and anion vacancies' 0.6 eV; formation energies were 0.5 eV off for Schottky and Frenkel pairs, nearly all in halides, and a like calculation of neutral oxygen vacancies was 0.8 eV off. All those tests but the oxygen vacancies' had VASP's energies for the supercells, and not our DFT code's. The cells weren't relaxed again in our DFT code, which would usually change the energies only slightly."}, "notes": ["Charges from 0 to −2 were calculated, in a supercell of 80 atoms whose images lie 10.0 Å apart. There, at one mean-value k-point, away from Γ, VASP relaxed nine defect structures with PBEsol, and then, with r²SCAN, the best at each charge that the defect held. A relaxation stops, often at its first step in the second functional, once it is predicted to gain under 4 meV more in the first or 8 meV in the second, and that gain is counted. One that runs out of steps may have up to 50 meV left. The size correction (after Kumagai and Oba) uses a static permittivity of 8.6 to 13.8 by axis.", "The remaining notes are on the crystal's structure and ground state.", "The gap in r²SCAN is typically 20 to 30% too narrow, by our tests."], "values": {"host_band_gap_eV": 6.28, "stable_charges": [0, -2], "further_charges_may_be_stable": true, "transition_levels": [{"charges": "0/-2", "above_valence_band_eV": 2.58, "below_conduction_band_eV": 3.7}], "formation_energy_with_fermi_level_at_valence_band_top_eV": {"0": 2.88, "-1": 5.49, "-2": 8.04}, "formation_energy_with_fermi_level_in_mid_gap_eV": 1.76, "growth_for_these_energies": {"favours_the_defect": "most", "chemical_potentials_from_elements_at_0_K_eV": {"O": -1.1}, "in_equilibrium_with": ["O₂ gas at 1000 K and 1 bar"]}, "opposite_growth": {"chemical_potentials_from_elements_at_0_K_eV": {"O": -2.55}, "in_equilibrium_with": ["elemental C", "solid MgCO₃ from the Materials Project", "solid MgO from the Materials Project"], "adds_to_formation_energy_eV": 1.45}}, "structure": {"cell": {"a": 5.025, "c": 33.491}, "sites": [["Ba", "6a", 0, 0, 0.25], ["Mg", "6b", 0, 0, 0], ["C", "12c", 0, 0, 0.1306], ["O", "36f", 0.0418, 0.482, 0.2962]], "relaxed_in": "r²SCAN", "starting_structure": "a calculated one from the Materials Project"}, "ground_state": {"method": "r²SCAN", "program": "our DFT code", "energy_above_hull_meV_per_atom": 1, "magnetic_order": "none"}, "notes_on_the_results": {"notes": ["Aligned by the mean electrostatic potential, HSE06's valence-band top lies 0.90 eV below r²SCAN's, and its conduction-band bottom 0.44 eV above r²SCAN's, whose gap is 4.94 eV with the supercell's settings. Unless it is said below, a deep level stays put while those edges move, so its depth changes by that edge's shift.", "The formation energies and levels are from single points in our DFT code with r²SCAN, at the same k-point, on the structures that VASP relaxed: the perfect cell's and the defect's at charges of 0, −1 and −2. The elements' energies are our DFT code's too, as the chemical potentials are. The structures, the spins, the orbitals that decide which states count and the relaxation that follows a capture are VASP's. So are r²SCAN's own gap and band edges above.", "The level (0/−2) takes more than one electron at once, but there the charge −1 lies 0.03 eV higher, so near that a negative U isn't shown.", "At a charge of −2, it has 1 C at 1.34 Å and 1 Mg at 2.10 Å. At a charge of 0, it has 1 C at 1.34 Å and 1 O at 1.44 Å, and 2 O atoms have moved 0.8 Å away from it.", "From its element at 0 K, whatever else that would form, it costs 1.10 eV less.", "At a charge of 0 the defect can capture an electron from the conduction-band bottom, which frees 3.67 eV. Its luminescence isn't settled, since with the atoms held the charge of −1 didn't stay on the defect, so these numbers are only for information. The atoms then move, and give 4.05 eV to phonons, which is more than that, so it gives off no light. Of that relaxation, 0.25 eV is the correction for the cell's size, mostly for the ions' polarisation beyond it. The motion and its forces are only those within the cell. By the forces that set off that motion, the phonons' mean energy is 16 meV, and so the Huang–Rhys factor is 256. The two states' parabolas cross 0.01 eV up, which is the classical barrier to capture without light. Any error in HSE06's gap passes into these energies. This capture is at the level (0/−1), 2.61 eV above the valence-band top and 3.67 eV below the conduction-band bottom. That isn't among the levels above, since the state at a charge of −1 misses being stable by 0.03 eV where it comes nearest. In that state, with one unpaired electron and 63% of the atoms' spin on one O, it has 1 C at 1.37 Å. The atoms' path between the two charges isn't known, so the phonons' energy, the Huang–Rhys factor and the barrier can't be trusted. The electron is taken from its band's edge, though by this method it first traps itself in this crystal, by 1.67 eV, which would lower the zero-phonon line by as much.", "No run was made at a positive charge, since the search stops where PBEsol shows no level of the defect's own for more holes, so such a state isn't ruled out.", "O₂ is taken as no richer than at 1000 K and 1 bar, and all else is at 0 K. With the Fermi level less than 2.26 eV below the conduction-band bottom its energy is below zero, so it would form until it had pushed the Fermi level back.", "Each charge's spin was chosen at a k-point that splits degenerate levels, and in PBEsol unless another came close there, so a higher one may be the true one. Only its likeliest places were calculated, so a lower one may have been missed. Only the nearest neighbours are listed, so longer bonds may be left out. HSE06 often makes so wide a gap too narrow, by a few tenths of an eV or, in the widest, by over 2 eV, so levels may lie further from one edge or both than is given, and one just inside the true gap may be missed. The edges' error also passes into the formation energies of charged states, and of those with a shallow or localised carrier."]}, "run_times": {"this_property": ["Our DFT code, r²SCAN single point (20 atoms, 49 k-points): 8 s on 4 vCPUs (AMD EPYC).", "Our DFT code, HSE06 single point (20 atoms, 25 k-points): 23 s on 16 vCPUs (AMD EPYC).", "Our DFT code, r²SCAN single point with band energies (20 atoms, 100 k-points, bands at 4 k-points): 11 s on 4 vCPUs (AMD EPYC).", "Our DFT code, r²SCAN DFPT Γ-point phonons, permittivity and Born charges with their ground state (20 atoms, 49 k-points, further k-points of its own for the field's response): 29 s on 16 vCPUs (AMD EPYC).", "pydefect, finite-size charge corrections, 10 runs: 2 to 5 s each on 4 vCPUs, summing to 25 s.", "Our DFT code, r²SCAN single point, 4 runs (1 k-point): from 29 s (81 atoms, charged cell) to 66 s (81 atoms, spin-polarised, charged cell) on 4 vCPUs (Intel Xeon), summing to 2.6 min.", "Its runs, timed or not, include those on the perfect crystal, and any on an element, but not those behind its hull of competing phases."]}}